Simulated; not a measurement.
{"formula": "CaLaPd8B2", "space_group": "P6/mmm", "property": "Bader charges", "method": {"name": "r²SCAN, with Bader's analysis of the density", "program": "our DFT code", "known_error": "In our tests on over 100 crystals, our DFT code's and VASP's mean charges of an element differed by 0.01 e in the median, and by about 0.3 e at most, in perchlorates, where our DFT code's match a calculation with all the electrons."}, "notes": ["Sites are numbered by element in the order of the structure's list, and are given only where an element's atoms differ by 0.05 e or more.", "A Bader charge is not an oxidation state: in a salt it's usually smaller, and in an alloy it also counts how the atoms share the space.", "Our own script averages the atoms' charges, and gives any maximum of the density on a bond between two like atoms of a non-metal or metalloid to those atoms.", "Electrons between the atoms, as in an electride, count as an atom's unless the density has a maximum there."], "values": {"mean_charges_e": {"Ca": 1.43, "La": 1.66, "Pd": -0.42, "B": 0.14}, "charges_of_unlike_sites_e": {"Pd1": -0.47, "Pd2": -0.41}, "mean_basin_volumes_Å3": {"Ca": 12.8, "La": 22.0, "Pd": 18.1, "B": 7.2}}, "structure": {"cell": {"a": 5.452, "c": 7.55}, "sites": [["Ca", "1a", 0, 0, 0], ["La", "1b", 0, 0, 0.5], ["Pd", "2d", "1/3", "2/3", 0.5], ["Pd", "6i", 0.5, 0, 0.1943], ["B", "2c", "1/3", "2/3", 0]], "relaxed_in": "r²SCAN", "starting_structure": "a calculated one from the Open Quantum Materials Database"}, "ground_state": {"method": "r²SCAN", "program": "our DFT code", "energy_above_hull_meV_per_atom": 0, "magnetic_order": "none"}, "run_times": {"this_property": ["Our DFT code, r²SCAN single point with Bader charges (12 atoms, 567 k-points): 30 s on 4 vCPUs (AMD EPYC)."]}}